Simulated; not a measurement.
{"formula": "Nb2PdSe4S2", "space_group": "C2/m", "property": "optical response and colour of a metal", "method": {"name": "r²SCAN+rVV10", "program": "dft", "known_error": "In our tests on 21 metals, its reflectance near 633 nm missed the measured one by 4 percentage points in the median, but by 19 to 28 in copper, TiN and AuAl₂, and in an earlier test by 38 in VN."}, "notes": ["The spectrum is that of independent particles, without local fields or spin–orbit coupling. The free electrons' damping isn't calculated, but taken as 0.1 eV. The transitions between bands are smeared by 0.1 eV, and their lifetimes, which would smooth peaks and dips, are left out.", "A reflectance is a flat surface's at normal incidence, and the colour is that of its mirror reflection in daylight. They and ε are means over polarisations. The film is free-standing and has that mean ε, and the sunlight is AM1.5G. The sphere is far smaller than the wavelength, and a value for a range is a mean over photon energy.", "Local fields would change ε most for light polarised perpendicular to its layers.", "The lowest plasmon is taken as the first energy at which ε₁ rises through zero with an ε₂ under 2, or under 5 if that zero is sharp. The strongest peak of energy loss can lie far higher. Over 8 eV ε₁ often grazes zero, so the plasmon can be many eV wide, and another zero could have counted. Its energy hasn't been tested against measurement."], "values": {"unscreened_plasma_energy_of_free_electrons_eV": 1.91, "least_unscreened_plasma_energy_over_polarisations_eV": 0.35, "polarisation_of_plasmon_and_onset": "in the direction in which the crystal conducts best", "lowest_plasmon_eV": 20.28, "interband_onset_eV": null, "reflectance_percent": {"450 nm": 39, "550 nm": 38, "633 nm": 38, "650 nm": 37}, "permittivity_at_633_nm": {"ε1": 14, "ε2": 8.4}, "interband_ε2": {"0.5 eV": 5.2, "0.75 eV": 3.8, "1 eV": 6.4, "1.25 eV": 5.0, "1.5 eV": 4.4, "2 eV": 9.0, "3 eV": 12, "5 eV": 11}, "colour_CIELAB": {"L*": 68, "a*": 0, "b*": -1, "C*": 1}, "sunlight_absorbed_by_an_opaque_piece_percent": 63, "daylight_through_a_10_nm_film_percent": 36, "width_of_hyperbolic_range_eV": 0.32, "absorption_of_a_small_sphere_in_water_um2_per_um3": {"400 to 700 nm": 8.9, "700 to 1350 nm": 3.8}, "mean_interband_ε2_from_800_to_2500_nm": 5.0}, "structure": {"cell": {"a": 12.508, "b": 3.358, "c": 10.316, "beta": 116.9}, "sites": [["Pd", "2a", 0, 0, 0], ["Nb", "4i", 0.3153, 0, 0.7023], ["Se", "4i", 0.0079, 0, 0.2423], ["Se", "4i", 0.2194, 0, 0.1271], ["S", "4i", 0.3325, 0, 0.4598]], "relaxed_in": "r²SCAN+rVV10", "starting_structure": "a calculated one from the Open Quantum Materials Database"}, "ground_state": {"method": "r²SCAN+rVV10", "program": "dft", "energy_above_hull_meV_per_atom": 7, "magnetic_order": "none"}, "notes_on_the_results": {"notes": ["The free electrons' plasma energy is 1.91 eV (3.1 along b, 1.2 nearly perpendicular to the ab plane and 0.4 at 8° from a). The plasmon is given for light polarised in the direction in which the crystal conducts best. That polarisation's ε₁ first rises through zero at 0.76 eV, but with an ε₂ of 11 that is too damped to count as a plasmon. The lowest zero that is sharp, or has little loss, is the plasmon at 20.28 eV.", "Up to 8 eV, the mean ε₂ of the transitions between bands has local peaks of 6.7 at 1.0 eV, 12 at 2.9 eV and 13 at 4.1 eV. For light polarised in the direction in which the crystal conducts best, the ε₂ of the transitions between bands is already over 1 at 0.3 eV, the lowest energy that is looked at, so no onset is given. A clear window, in which it stays under 1 just above the plasmon, is looked for only where the plasmon lies under 5 eV.", "At 633 nm, depending on the polarisation, the reflectance runs from 34 to 44%, a contrast of 10 points.", "Between 0.5 and 5 eV, a small sphere of it in water absorbs with its most prominent peak at 1.20 eV, where its cross-section for each volume is 5.5 μm² per μm³ and ε is 1.2 + 7.1i for the polarisation that absorbs most. By 5 eV that cross-section has risen further, to 46. The sphere's plasmon needs ε₁ near −3.5 and a small ε₂.", "From 0.3 eV, the lowest energy that is looked at, to 0.62 eV the crystal is hyperbolic: ε₁ is negative for one polarisation and positive for another, and in both larger in size than ε₂. The loss matters least at 0.40 eV, where ε is −48 + 30i along b and 10 + 1.5i at 11° from a. Its upper end is set by the negative ε₁, and just beyond it ε is −11 + 11i along b."]}, "run_times": {"this_property": ["r²SCAN+rVV10 single point with independent-particle optics (9 atoms, 400 k-points, 132 bands, k·p interpolation between the k-points): 68 s on 16 vCPUs (Intel Xeon)."]}}